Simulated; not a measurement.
{"material": "amorphous Al₂O₃ on Si₃Ge", "family": "amorphous insulators on silicon, germanium and other cubic channels", "design": {"channel": "Si3Ge", "host": "Al", "guest": null, "share": 0.2, "nitrogen": 0}, "what": "one periodic stack of amorphous Al₂O₃ and Si₃Ge(001), with two interfaces", "formula": "Al56Ge24O100Si64", "method": "A stack is periodic, with two abrupt interfaces on Si₃Ge(001), and has no native oxide, interlayer, hydrogen or fixed charge. The insulator has just enough extra anions to take the electrons of the faces' cut bonds. The channel is an unstrained, ordered cell of eight atoms, and not a random alloy. The insulator was melted and quenched between the faces by the learned potential PET-MAD, with every mass set to 25 u, under restraints that keep the channel whole, its back bonds free of anions, the anions apart and the film unpolarised. Then r²SCAN relaxed it for up to about eight steps at one k-point, with the channel's inner planes held, and lined up the two sides by the potentials at their atoms. The insulator's edges are medians over 6 cells of the glass alone, which PET-MAD quenched and r²SCAN relaxed. They are from PBE0 with 1/ε∞ of exact exchange, in one snapshot of PET-MAD's zero-point and 300 K vibrations. The channel's edges are HSE06's at r²SCAN's lattice, with the valence edge raised as spin–orbit coupling raises r²SCAN's. The code is our DFT code, but for the channel's lattice and spin–orbit shift and the glass's ε∞, which are VASP's.", "check_against_measurements": {"summary": "This method failed its check, against internal photoemission from one group on 12 channels and photoemission from seven groups on silicon. Between channels, a change in the insulator's conduction edge over the channel's valence edge was 0.68 eV off (root mean square), where 0.5 was allowed and predicting no change gives 0.70. A change of insulator was 0.69 eV off for electrons, against 0.64, and 0.87 for holes, against 0.92. Without silica, both were about twice as far off as predicting no change. Against internal photoemission, the conduction edges of insulators other than silica lay 0.5 eV too low on silicon, on average, and 0.5 eV too high on germanium. Barriers for holes were 0.7 eV too high on average, and Al₂O₃'s and HfO₂'s on silicon 0.9 to 2.3 eV too high. Nine of the alloy channels weren't compared, SiGe among them. The channel's gap, which the barrier for electrons subtracts, is unchecked, as are the density, the permittivity and the bonds.", "properties": {}}, "caveats": ["The potential feels no long-range field, and it sets where the ions near the interface end up, and so the interface's dipole. Melting eight pairs again in r²SCAN moved their mean barriers by up to 0.7 eV, and the standard errors leave that out.", "A stack has a gap if r²SCAN gives it over 0.3 eV at its one k-point. The others are averaged in, and the mean is unsound if they are the majority.", "By our own rule, a cell is partly crystallised if its cations' strongest Bragg peak is over half a perfect crystal's. Glassy ones have 0.15 to 0.4 of it, and some lie between.", "The hybrid's gaps of these glasses can miss those of real films by about 2 eV either way. Silica's is 9.9 eV against a measured 8.9 (Afanas'ev and Stesmans, 2000)."], "against_photoemission": "This very pair wasn't compared. In the check's Al₂O₃ on Si, the insulator's conduction edge over the channel's valence edge is 1.37 eV below the median of 4 series of measurements (whose values span 0.6 eV), and the barrier for holes is 1.87 eV above the median of 6 series of measurements (whose values span 1.0 eV). This design may miss by another amount.", "this_stack": {"electron_barrier_ev": null, "hole_barrier_ev": null, "r2scan_gap_at_one_k_point_ev": 1.008}, "mean_of_all_stacks": {"electron_barrier_ev": null, "hole_barrier_ev": null, "percent_with_a_gap": 90.0}, "partly_crystallised": false, "strongest_bragg_peak_of_the_cations": 0.21, "mean_atom_of_the_channel_faces": {"bonds_to_insulator_anions": 2.0, "bonds_to_insulator_cations": 0.188, "bonds_along_the_face": 0.0, "share_with_under_four_bonds": 0.0}, "largest_force_left_ev_angstrom": 0.071, "quench_ps": 14.1, "structure_from_learned_potential": {"lattice_angstrom": [[10.99, 0.0, 0.0], [0.0, 10.99, 0.0], [0.0, 0.0, 31.034]], "sites_fractional": [["Si", 0.9721, 0.9744, 0.4557], ["Si", 0.2465, 0.2429, 0.44], ["Si", 0.0119, 0.5213, 0.443], ["Si", 0.2306, 0.7126, 0.4535], ["Si", 0.5399, 0.0211, 0.4498], ["Si", 0.7443, 0.2227, 0.4401], ["Si", 0.5239, 0.5059, 0.4352], ["Si", 0.7622, 0.765, 0.4483], ["Ge", 0.121, 0.3756, 0.399], ["Si", 0.3862, 0.1207, 0.4031], ["Ge", 0.1258, 0.8709, 0.4101], ["Si", 0.3732, 0.6248, 0.4013], ["Ge", 0.6311, 0.3602, 0.3959], ["Si", 0.8864, 0.1129, 0.4008], ["Ge", 0.6249, 0.87, 0.4021], ["Si", 0.8748, 0.633, 0.4009], ["Si", 0.9985, 0.2463, 0.3552], ["Ge", 0.2506, 0.9956, 0.3592], ["Si", 0.0034, 0.7542, 0.357], ["Ge", 0.2507, 0.5015, 0.3544], ["Si", 0.4973, 0.2437, 0.3537], ["Ge", 0.7514, 0.9989, 0.3551], ["Si", 0.4957, 0.7497, 0.3561], ["Ge", 0.7542, 0.5025, 0.3549], ["Si", 0.1236, 0.1264, 0.3099], ["Si", 0.3764, 0.3736, 0.3099], ["Si", 0.1236, 0.6264, 0.3099], ["Si", 0.3764, 0.8736, 0.3099], ["Si", 0.6236, 0.1264, 0.3099], ["Si", 0.8764, 0.3736, 0.3099], ["Si", 0.6236, 0.6264, 0.3099], ["Si", 0.8764, 0.8736, 0.3099], ["Si", 0.9986, 0.0014, 0.2666], ["Si", 0.2514, 0.2486, 0.2666], ["Si", 0.9986, 0.5014, 0.2666], ["Si", 0.2514, 0.7486, 0.2666], ["Si", 0.4986, 0.0014, 0.2666], ["Si", 0.7514, 0.2486, 0.2666], ["Si", 0.4986, 0.5014, 0.2666], ["Si", 0.7514, 0.7486, 0.2666], ["Ge", 0.1236, 0.3736, 0.2223], ["Si", 0.3764, 0.1264, 0.2223], ["Ge", 0.1236, 0.8736, 0.2223], ["Si", 0.3764, 0.6264, 0.2223], ["Ge", 0.6236, 0.3736, 0.2223], ["Si", 0.8764, 0.1264, 0.2223], ["Ge", 0.6236, 0.8736, 0.2223], ["Si", 0.8764, 0.6264, 0.2223], ["Si", 0.9986, 0.2486, 0.1771], ["Ge", 0.2514, 0.0014, 0.1771], ["Si", 0.9986, 0.7486, 0.1771], ["Ge", 0.2514, 0.5014, 0.1771], ["Si", 0.4986, 0.2486, 0.1771], ["Ge", 0.7514, 0.0014, 0.1771], ["Si", 0.4986, 0.7486, 0.1771], ["Ge", 0.7514, 0.5014, 0.1771], ["Si", 0.1236, 0.1264, 0.1328], ["Si", 0.3764, 0.3736, 0.1328], ["Si", 0.1236, 0.6264, 0.1328], ["Si", 0.3764, 0.8736, 0.1328], ["Si", 0.6236, 0.1264, 0.1328], ["Si", 0.8764, 0.3736, 0.1328], ["Si", 0.6236, 0.6264, 0.1328], ["Si", 0.8764, 0.8736, 0.1328], ["Si", 0.9977, 0.0049, 0.0884], ["Si", 0.2543, 0.2453, 0.0896], ["Si", 0.9991, 0.4985, 0.0899], ["Si", 0.2526, 0.7517, 0.09], ["Si", 0.4973, 0.005, 0.0875], ["Si", 0.7502, 0.2512, 0.088], ["Si", 0.4981, 0.5047, 0.0925], ["Si", 0.7532, 0.7493, 0.09], ["Ge", 0.1249, 0.3697, 0.048], ["Si", 0.3819, 0.1352, 0.041], ["Ge", 0.132, 0.8794, 0.0455], ["Si", 0.386, 0.6347, 0.0488], ["Ge", 0.6176, 0.3814, 0.0478], ["Si", 0.8831, 0.1392, 0.0423], ["Ge", 0.6239, 0.8743, 0.046], ["Si", 0.8775, 0.6232, 0.0464], ["Si", 0.0291, 0.2404, 0.9976], ["Ge", 0.2379, 0.0229, 0.9958], ["Si", 0.9904, 0.7631, 0.007], ["Ge", 0.2618, 0.4995, 0.0092], ["Si", 0.4732, 0.2964, 0.0005], ["Ge", 0.7677, 0.9911, 0.001], ["Si", 0.5197, 0.7359, 0.0014], ["Ge", 0.7274, 0.5223, 0.0012], ["O", 0.7398, 0.721, 0.6636], ["O", 0.2695, 0.727, 0.5036], ["O", 0.124, 0.6105, 0.456], ["O", 0.5468, 0.6248, 0.6177], ["Al", 0.4334, 0.9203, 0.9233], ["Al", 0.1189, 0.6329, 0.9233], ["O", 0.0996, 0.1924, 0.779], ["O", 0.8396, 0.3342, 0.5639], ["O", 0.9092, 0.3798, 0.8702], ["O", 0.8834, 0.8686, 0.719], ["O", 0.7484, 0.3257, 0.8018], ["O", 0.4103, 0.3061, 0.8869], ["Al", 0.1493, 0.6036, 0.7855], ["O", 0.1214, 0.4411, 0.7996], ["O", 0.2924, 0.5591, 0.7522], ["O", 0.671, 0.5152, 0.5465], ["O", 0.3435, 0.4006, 0.6449], ["O", 0.4444, 0.5642, 0.6846], ["Al", 0.3612, 0.0285, 0.7677], ["O", 0.6382, 0.1299, 0.4595], ["O", 0.7496, 0.0482, 0.7673], ["Al", 0.3323, 0.4441, 0.8687], ["O", 0.2726, 0.1599, 0.644], ["O", 0.6372, 0.7849, 0.7386], ["Al", 0.9093, 0.8633, 0.9347], ["O", 0.6943, 0.4761, 0.6739], ["Al", 0.5883, 0.8355, 0.5267], ["O", 0.6347, 0.6002, 0.4485], ["O", 0.5555, 0.1693, 0.8338], ["O", 0.5329, 0.6282, 0.7983], ["Al", 0.2282, 0.3173, 0.7787], ["Al", 0.7712, 0.3861, 0.7526], ["O", 0.1327, 0.9517, 0.688], ["O", 0.9701, 0.1256, 0.5925], ["Al", 0.416, 0.2377, 0.8326], ["O", 0.811, 0.7905, 0.7971], ["Al", 0.4115, 0.6943, 0.6501], ["Al", 0.8578, 0.9271, 0.7718], ["O", 0.8853, 0.9395, 0.6375], ["O", 0.9179, 0.0963, 0.7152], ["O", 0.9856, 0.5585, 0.9062], ["O", 0.113, 0.7137, 0.7407], ["Al", 0.084, 0.6488, 0.6875], ["O", 0.1906, 0.0227, 0.854], ["Al", 0.9723, 0.969, 0.6856], ["O", 0.7504, 0.5556, 0.7499], ["Al", 0.2273, 0.8279, 0.728], ["Al", 0.8682, 0.6945, 0.8401], ["O", 0.2167, 0.9505, 0.769], ["O", 0.1911, 0.5843, 0.9697], ["O", 0.1889, 0.5025, 0.882], ["Al", 0.5767, 0.5636, 0.8505], ["Al", 0.6132, 0.5984, 0.5052], ["O", 0.9929, 0.0079, 0.5059], ["Al", 0.325, 0.7171, 0.8674], ["O", 0.7608, 0.156, 0.6512], ["O", 0.7206, 0.068, 0.5661], ["O", 0.1521, 0.1599, 0.4679], ["O", 0.3441, 0.3771, 0.8162], ["O", 0.3072, 0.3059, 0.4857], ["Al", 0.9154, 0.3463, 0.513], ["Al", 0.7837, 0.5908, 0.6943], ["O", 0.8833, 0.8679, 0.9942], ["O", 0.3058, 0.9432, 0.621], ["O", 0.809, 0.2745, 0.4821], ["Al", 0.983, 0.2948, 0.5945], ["Al", 0.2204, 0.2989, 0.6668], ["O", 0.0759, 0.8808, 0.5835], ["Al", 0.3532, 0.6558, 0.5442], ["Al", 0.6853, 0.6804, 0.7809], ["O", 0.0178, 0.7474, 0.9551], ["O", 0.7038, 0.7543, 0.4992], ["O", 0.4548, 0.8161, 0.9658], ["Al", 0.5835, 0.1099, 0.5452], ["Al", 0.2692, 0.0212, 0.6703], ["O", 0.4897, 0.8354, 0.6626], ["O", 0.6493, 0.982, 0.6949], ["O", 0.1327, 0.352, 0.6143], ["O", 0.7085, 0.2743, 0.7152], ["O", 0.2843, 0.3313, 0.723], ["Al", 0.274, 0.4013, 0.5936], ["O", 0.2709, 0.6859, 0.8153], ["Al", 0.5645, 0.2991, 0.9058], ["Al", 0.8212, 0.0737, 0.6082], ["O", 0.6188, 0.3542, 0.6174], ["O", 0.2745, 0.9728, 0.9409], ["Al", 0.1886, 0.2223, 0.5194], ["Al", 0.5507, 0.4848, 0.6463], ["O", 0.7107, 0.2248, 0.8965], ["Al", 0.3173, 0.1212, 0.5899], ["Al", 0.4766, 0.9239, 0.6146], ["Al", 0.6341, 0.0557, 0.807], ["O", 0.5563, 0.2661, 0.9602], ["O", 0.821, 0.7364, 0.5848], ["O", 0.3228, 0.2706, 0.5634], ["O", 0.7775, 0.468, 0.9519], ["Al", 0.7434, 0.1146, 0.7093], ["O", 0.9395, 0.5711, 0.6902], ["O", 0.5913, 0.8471, 0.5844], ["O", 0.4986, 0.7013, 0.5261], ["O", 0.7249, 0.6203, 0.8386], ["O", 0.5605, 0.2717, 0.5366], ["O", 0.5387, 0.0348, 0.9198], ["O", 0.0543, 0.2959, 0.5376], ["Al", 0.7329, 0.8459, 0.6975], ["O", 0.324, 0.1643, 0.7936], ["O", 0.1889, 0.7615, 0.8965], ["O", 0.1505, 0.5011, 0.6847], ["O", 0.2002, 0.0871, 0.5529], ["O", 0.1195, 0.1304, 0.9833], ["O", 0.6193, 0.6376, 0.9843], ["O", 0.3448, 0.4934, 0.5538], ["O", 0.5138, 0.9825, 0.7766], ["O", 0.7458, 0.012, 0.8528], ["Al", 0.0416, 0.4829, 0.8523], ["Al", 0.0543, 0.0222, 0.5566], ["O", 0.3863, 0.7961, 0.7441], ["Al", 0.5118, 0.8942, 0.722], ["O", 0.0526, 0.7357, 0.6407], ["O", 0.4925, 0.4724, 0.4867], ["O", 0.3795, 0.0111, 0.7102], ["Al", 0.9985, 0.415, 0.685], ["O", 0.3666, 0.3903, 0.986], ["O", 0.9731, 0.9763, 0.809], ["O", 0.3171, 0.7113, 0.5975], ["Al", 0.0014, 0.2216, 0.7355], ["Al", 0.6791, 0.7166, 0.6078], ["Al", 0.168, 0.9301, 0.8975], ["O", 0.6233, 0.423, 0.8733], ["O", 0.2579, 0.748, 0.6741], ["O", 0.4253, 0.5789, 0.8748], ["O", 0.9248, 0.3634, 0.7358], ["O", 0.0064, 0.6238, 0.8236], ["O", 0.8685, 0.804, 0.8822], ["O", 0.8632, 0.8731, 0.4577], ["Al", 0.6794, 0.3675, 0.5634], ["Al", 0.6831, 0.0658, 0.9031], ["O", 0.9503, 0.4792, 0.4872], ["O", 0.0062, 0.9655, 0.9052], ["O", 0.5372, 0.9804, 0.505], ["Al", 0.7584, 0.3352, 0.8557], ["Al", 0.3902, 0.6641, 0.7759], ["Al", 0.1282, 0.0445, 0.8043], ["Al", 0.9111, 0.4286, 0.9262], ["Al", 0.7423, 0.3198, 0.6571], ["Al", 0.8989, 0.9534, 0.8594], ["O", 0.4709, 0.0666, 0.5862], ["O", 0.9013, 0.3557, 0.6433], ["O", 0.4125, 0.8426, 0.8759], ["O", 0.7808, 0.9861, 0.9412], ["Al", 0.3107, 0.4837, 0.7027], ["O", 0.9825, 0.3201, 0.9582], ["Al", 0.1954, 0.8072, 0.6198], ["Al", 0.4217, 0.3641, 0.5217], ["Al", 0.9429, 0.8069, 0.607], ["O", 0.0804, 0.2657, 0.6899]]}, "structure_after_r2scan": {"lattice_angstrom": [[10.99, 0.0, 0.0], [0.0, 10.99, 0.0], [0.0, 0.0, 31.034]], "sites_fractional": [["Si", 0.9704, 0.9756, 0.4521], ["Si", 0.2429, 0.2414, 0.4377], ["Si", 0.0092, 0.5205, 0.4408], ["Si", 0.2294, 0.7106, 0.4501], ["Si", 0.5361, 0.0228, 0.4468], ["Si", 0.7409, 0.2245, 0.4369], ["Si", 0.5202, 0.5059, 0.4336], ["Si", 0.7597, 0.7679, 0.4453], ["Ge", 0.1179, 0.3741, 0.3978], ["Si", 0.3832, 0.121, 0.4016], ["Ge", 0.1249, 0.8706, 0.4094], ["Si", 0.3715, 0.6234, 0.3998], ["Ge", 0.6268, 0.3609, 0.3945], ["Si", 0.8845, 0.1143, 0.3997], ["Ge", 0.62, 0.87, 0.4006], ["Si", 0.8716, 0.6319, 0.4001], ["Si", 0.997, 0.245, 0.3539], ["Ge", 0.2486, 0.995, 0.358], ["Si", 0.0017, 0.7527, 0.3564], ["Ge", 0.2489, 0.5, 0.3534], ["Si", 0.496, 0.2428, 0.3525], ["Ge", 0.7502, 0.9989, 0.3543], ["Si", 0.4944, 0.7478, 0.3548], ["Ge", 0.7527, 0.5025, 0.354], ["Si", 0.1236, 0.1264, 0.3099], ["Si", 0.3764, 0.3736, 0.3099], ["Si", 0.1236, 0.6264, 0.3099], ["Si", 0.3764, 0.8736, 0.3099], ["Si", 0.6236, 0.1264, 0.3099], ["Si", 0.8764, 0.3736, 0.3099], ["Si", 0.6236, 0.6264, 0.3099], ["Si", 0.8764, 0.8736, 0.3099], ["Si", 0.9986, 0.0014, 0.2666], ["Si", 0.2514, 0.2486, 0.2666], ["Si", 0.9986, 0.5014, 0.2666], ["Si", 0.2514, 0.7486, 0.2666], ["Si", 0.4986, 0.0014, 0.2666], ["Si", 0.7514, 0.2486, 0.2666], ["Si", 0.4986, 0.5014, 0.2666], ["Si", 0.7514, 0.7486, 0.2666], ["Ge", 0.1236, 0.3736, 0.2223], ["Si", 0.3764, 0.1264, 0.2223], ["Ge", 0.1236, 0.8736, 0.2223], ["Si", 0.3764, 0.6264, 0.2223], ["Ge", 0.6236, 0.3736, 0.2223], ["Si", 0.8764, 0.1264, 0.2223], ["Ge", 0.6236, 0.8736, 0.2223], ["Si", 0.8764, 0.6264, 0.2223], ["Si", 0.9986, 0.2486, 0.1771], ["Ge", 0.2514, 0.0014, 0.1771], ["Si", 0.9986, 0.7486, 0.1771], ["Ge", 0.2514, 0.5014, 0.1771], ["Si", 0.4986, 0.2486, 0.1771], ["Ge", 0.7514, 0.0014, 0.1771], ["Si", 0.4986, 0.7486, 0.1771], ["Ge", 0.7514, 0.5014, 0.1771], ["Si", 0.1236, 0.1264, 0.1328], ["Si", 0.3764, 0.3736, 0.1328], ["Si", 0.1236, 0.6264, 0.1328], ["Si", 0.3764, 0.8736, 0.1328], ["Si", 0.6236, 0.1264, 0.1328], ["Si", 0.8764, 0.3736, 0.1328], ["Si", 0.6236, 0.6264, 0.1328], ["Si", 0.8764, 0.8736, 0.1328], ["Si", 0.9982, 0.0033, 0.0875], ["Si", 0.2521, 0.2466, 0.0888], ["Si", 0.9989, 0.4978, 0.0894], ["Si", 0.2527, 0.7513, 0.0893], ["Si", 0.4966, 0.0048, 0.0871], ["Si", 0.7498, 0.2514, 0.0874], ["Si", 0.4987, 0.5039, 0.0915], ["Si", 0.7519, 0.7505, 0.0894], ["Ge", 0.1229, 0.3703, 0.0458], ["Si", 0.3786, 0.1336, 0.0398], ["Ge", 0.1307, 0.8765, 0.0433], ["Si", 0.3841, 0.6328, 0.0473], ["Ge", 0.6169, 0.3795, 0.0458], ["Si", 0.8819, 0.1379, 0.041], ["Ge", 0.6205, 0.873, 0.0445], ["Si", 0.8738, 0.6207, 0.0456], ["Si", 0.0258, 0.2388, 0.9956], ["Ge", 0.2321, 0.0233, 0.994], ["Si", 0.9851, 0.7613, 0.0061], ["Ge", 0.2623, 0.498, 0.0068], ["Si", 0.4705, 0.2935, 0.999], ["Ge", 0.766, 0.9886, 0.0002], ["Si", 0.5173, 0.734, 0.9996], ["Ge", 0.7236, 0.5225, 0.9992], ["O", 0.7296, 0.7169, 0.6611], ["O", 0.2667, 0.7254, 0.5004], ["O", 0.1232, 0.6084, 0.4519], ["O", 0.5375, 0.6219, 0.6148], ["Al", 0.4246, 0.9143, 0.921], ["Al", 0.1099, 0.6296, 0.9223], ["O", 0.0895, 0.1849, 0.7755], ["O", 0.8329, 0.3333, 0.5608], ["O", 0.901, 0.3744, 0.8682], ["O", 0.8733, 0.8653, 0.7164], ["O", 0.7437, 0.3196, 0.7996], ["O", 0.402, 0.2984, 0.8836], ["Al", 0.1392, 0.5969, 0.7832], ["O", 0.1113, 0.4341, 0.7964], ["O", 0.2821, 0.5546, 0.7494], ["O", 0.6663, 0.5147, 0.5439], ["O", 0.3323, 0.3957, 0.6422], ["O", 0.4324, 0.56, 0.681], ["Al", 0.3514, 0.0227, 0.7654], ["O", 0.6362, 0.1294, 0.4553], ["O", 0.7394, 0.041, 0.7645], ["Al", 0.3239, 0.437, 0.8663], ["O", 0.2626, 0.1564, 0.6416], ["O", 0.6284, 0.7787, 0.7361], ["Al", 0.9015, 0.857, 0.9328], ["O", 0.6828, 0.4722, 0.6715], ["Al", 0.5833, 0.8375, 0.5244], ["O", 0.6324, 0.5977, 0.4468], ["O", 0.5466, 0.1656, 0.8285], ["O", 0.5237, 0.6203, 0.7958], ["Al", 0.2191, 0.3118, 0.776], ["Al", 0.7616, 0.3803, 0.7504], ["O", 0.1204, 0.9489, 0.6839], ["O", 0.9604, 0.1222, 0.5894], ["Al", 0.4074, 0.2327, 0.8293], ["O", 0.8026, 0.7824, 0.7945], ["Al", 0.4015, 0.6913, 0.6476], ["Al", 0.847, 0.9201, 0.7698], ["O", 0.8752, 0.9361, 0.6346], ["O", 0.9057, 0.0942, 0.7114], ["O", 0.9789, 0.5539, 0.9036], ["O", 0.1029, 0.7076, 0.738], ["Al", 0.0708, 0.6441, 0.6851], ["O", 0.181, 0.0149, 0.8508], ["Al", 0.9609, 0.966, 0.6829], ["O", 0.7396, 0.5494, 0.7475], ["Al", 0.2193, 0.8202, 0.7259], ["Al", 0.8587, 0.6876, 0.8384], ["O", 0.206, 0.9452, 0.7656], ["O", 0.1944, 0.578, 0.965], ["O", 0.1806, 0.4954, 0.878], ["Al", 0.5675, 0.5569, 0.8485], ["Al", 0.6097, 0.6005, 0.5032], ["O", 0.988, 0.0072, 0.5026], ["Al", 0.3143, 0.7101, 0.8654], ["O", 0.7479, 0.1525, 0.6479], ["O", 0.713, 0.0659, 0.5627], ["O", 0.1492, 0.1558, 0.4647], ["O", 0.3354, 0.3721, 0.8132], ["O", 0.3012, 0.3044, 0.4832], ["Al", 0.9098, 0.3478, 0.5104], ["Al", 0.7717, 0.5865, 0.6922], ["O", 0.8793, 0.865, 0.9916], ["O", 0.297, 0.9418, 0.6182], ["O", 0.8025, 0.2807, 0.4787], ["Al", 0.9736, 0.2913, 0.5917], ["Al", 0.2101, 0.2952, 0.6643], ["O", 0.0669, 0.8774, 0.5809], ["Al", 0.3483, 0.6546, 0.5418], ["Al", 0.6759, 0.6738, 0.7789], ["O", 0.0104, 0.7403, 0.9538], ["O", 0.6987, 0.7579, 0.4959], ["O", 0.4522, 0.8114, 0.963], ["Al", 0.5748, 0.11, 0.5436], ["Al", 0.2583, 0.0178, 0.6681], ["O", 0.481, 0.8312, 0.66], ["O", 0.6393, 0.9773, 0.6922], ["O", 0.122, 0.349, 0.611], ["O", 0.6975, 0.27, 0.7125], ["O", 0.2735, 0.3274, 0.7201], ["Al", 0.2643, 0.3975, 0.5908], ["O", 0.2609, 0.6802, 0.8129], ["Al", 0.5556, 0.2913, 0.9035], ["Al", 0.8116, 0.0706, 0.6056], ["O", 0.6099, 0.3524, 0.614], ["O", 0.2669, 0.9676, 0.9386], ["Al", 0.1815, 0.2185, 0.5167], ["Al", 0.5408, 0.482, 0.6435], ["O", 0.7015, 0.217, 0.8931], ["Al", 0.3076, 0.1174, 0.5878], ["Al", 0.4672, 0.9216, 0.6127], ["Al", 0.6249, 0.0485, 0.8045], ["O", 0.5502, 0.2609, 0.9577], ["O", 0.8101, 0.7353, 0.5818], ["O", 0.3146, 0.2671, 0.5607], ["O", 0.7702, 0.4659, 0.9494], ["Al", 0.732, 0.1102, 0.7067], ["O", 0.9272, 0.5665, 0.6867], ["O", 0.5825, 0.8465, 0.5821], ["O", 0.4941, 0.702, 0.5235], ["O", 0.7147, 0.6148, 0.8364], ["O", 0.553, 0.2709, 0.5336], ["O", 0.5285, 0.0297, 0.9148], ["O", 0.0467, 0.2917, 0.5341], ["Al", 0.7228, 0.8417, 0.6952], ["O", 0.3143, 0.16, 0.7903], ["O", 0.1776, 0.7562, 0.8936], ["O", 0.1393, 0.4977, 0.6816], ["O", 0.1921, 0.0836, 0.5502], ["O", 0.117, 0.1313, 0.9789], ["O", 0.6172, 0.6377, 0.9809], ["O", 0.3368, 0.4915, 0.5514], ["O", 0.5037, 0.9755, 0.7739], ["O", 0.7364, 0.0039, 0.8502], ["Al", 0.0333, 0.477, 0.8503], ["Al", 0.0461, 0.0189, 0.5539], ["O", 0.3771, 0.7883, 0.7416], ["Al", 0.5018, 0.8878, 0.7199], ["O", 0.0434, 0.7303, 0.6378], ["O", 0.4848, 0.4725, 0.4845], ["O", 0.3688, 0.0039, 0.7078], ["Al", 0.9876, 0.4106, 0.6818], ["O", 0.3662, 0.3888, 0.9831], ["O", 0.9626, 0.9702, 0.8065], ["O", 0.3088, 0.7109, 0.5947], ["Al", 0.9906, 0.2175, 0.7325], ["Al", 0.6692, 0.7148, 0.6056], ["Al", 0.1603, 0.9256, 0.8954], ["O", 0.614, 0.4157, 0.8703], ["O", 0.2489, 0.7472, 0.6713], ["O", 0.4161, 0.5727, 0.8718], ["O", 0.9136, 0.359, 0.7322], ["O", 0.996, 0.6168, 0.8207], ["O", 0.8595, 0.7982, 0.88], ["O", 0.8609, 0.8745, 0.4534], ["Al", 0.673, 0.367, 0.5607], ["Al", 0.6753, 0.0585, 0.9012], ["O", 0.9494, 0.4811, 0.4856], ["O", 0.9979, 0.959, 0.9028], ["O", 0.5308, 0.9824, 0.5019], ["Al", 0.7503, 0.329, 0.8536], ["Al", 0.3804, 0.6573, 0.774], ["Al", 0.1171, 0.0375, 0.8014], ["Al", 0.904, 0.4246, 0.9244], ["Al", 0.7315, 0.3159, 0.6548], ["Al", 0.8905, 0.9476, 0.8575], ["O", 0.4615, 0.0639, 0.5833], ["O", 0.89, 0.3514, 0.6402], ["O", 0.4017, 0.8359, 0.8736], ["O", 0.7725, 0.9812, 0.9395], ["Al", 0.2996, 0.4796, 0.7], ["O", 0.9777, 0.3172, 0.9559], ["Al", 0.1858, 0.8049, 0.6178], ["Al", 0.4142, 0.3636, 0.5195], ["Al", 0.9336, 0.803, 0.6044], ["O", 0.0695, 0.2619, 0.6868]]}, "definitions": "The barrier for holes is the channel's valence edge less the insulator's, and that for electrons is the insulator's conduction edge less the channel's. By our own rule, the glass's valence edge passes over one filled level for every 20 anions, which in oxides usually puts it 0.2 to 0.7 eV under the highest, and with nitrogen can put it further. Its conduction edge passes over up to as many empty levels that are spread over fewer than ten atoms.", "notes_on_the_results": {"why_null": "On silicon, melts by this potential put the conduction edges of Al₂O₃, AlN and ZrO₂ 0.9 to 1.7 eV below those from internal photoemission. Si₃Ge wasn't compared, but its faces are mostly silicon, so its barriers are left null too where the cations are mostly Al or mostly Zr."}, "run_times": ["r²SCAN and HSE06 on the channel's crystal in our DFT code (8 atoms): 120 s on 16 vCPUs (Intel Xeon).", "melt, quench and vibrations of the glass with PET-MAD, 6 runs (125 atoms): 1,840 to 2,189 s each on 4 vCPUs (Intel Xeon).", "r²SCAN relaxation of the glass in our DFT code, 6 runs (125 atoms): 111 to 282 s each on 16 vCPUs (AMD EPYC, Intel Xeon).", "levels of the glass in our DFT code, once with HSE06 and twice with dielectric-dependent PBE0, 6 runs (125 atoms): 141 to 354 s each on 16 vCPUs (AMD EPYC, Intel Xeon).", "melt and quench of the insulator on the channel with PET-MAD, 10 runs (244 atoms): 630 to 5,012 s each on 16 vCPUs (AMD EPYC, Intel Xeon).", "r²SCAN relaxation of the stack in our DFT code, 10 runs (244 atoms): 83 to 312 s each on 16 vCPUs (AMD EPYC, Intel Xeon)."]}